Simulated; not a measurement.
{"formula": "Mo2Ir3B5", "space_group": "Imm2", "property": "Bader charges", "method": {"name": "r²SCAN, with Bader's analysis of the density", "program": "our DFT code", "known_error": "In our tests on over 100 crystals, our DFT code's and VASP's mean charges of an element differed by 0.01 e in the median, and by about 0.3 e at most, in perchlorates, where our DFT code's match a calculation with all the electrons."}, "notes": ["Sites are numbered by element in the order of the structure's list, and are given only where an element's atoms differ by 0.05 e or more.", "A Bader charge is not an oxidation state: in a salt it's usually smaller, and in an alloy it also counts how the atoms share the space.", "Our own script averages the atoms' charges, and gives any maximum of the density on a bond between two like atoms of a non-metal or metalloid to those atoms.", "Electrons between the atoms, as in an electride, count as an atom's unless the density has a maximum there.", "The values leave out spin–orbit coupling."], "structure": {"cell": {"a": 2.884, "b": 15.646, "c": 4.699}, "sites": [["Mo", "4d", 0, 0.3484, 0], ["Ir", "2a", 0, 0, 0.4976], ["Ir", "4d", 0, 0.0941, -0.0009], ["B", "2b", 0, 0.5, 0.3402], ["B", "4d", 0, 0.2202, 0.1979], ["B", "4d", 0, 0.2211, 0.8007]], "relaxed_in": "r²SCAN", "starting_structure": "a calculated one, made by putting other elements into a structure from the Materials Project or the Crystallography Open Database and relaxing it with the learned potential PET-OMat"}, "values": {"mean_charges_e": {"Mo": 1.12, "Ir": -0.48, "B": -0.16}, "charges_of_unlike_sites_e": {"Ir1": -0.61, "Ir2": -0.42, "B1": 0.23, "B2": -0.26, "B3": -0.25}, "mean_basin_volumes_Å3": {"Mo": 11.6, "Ir": 16.3, "B": 6.8}}, "ground_state": {"method": "r²SCAN", "program": "our DFT code", "energy_above_hull_meV_per_atom": 0, "magnetic_order": "none"}, "run_times": {"this_property": ["Our DFT code, r²SCAN single point with Bader charges (10 atoms, 972 k-points): 57 s on 4 vCPUs (AMD EPYC)."]}}